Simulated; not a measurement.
{"formula": "Sc4HfCu5", "space_group": "P4/mmm", "property": "a calculation that gave no result", "of": {"calculation": "magnetocrystalline anisotropy", "settings": {"functional": "r2SCAN", "self-consistent": false}}, "method": {"name": "magnetocrystalline anisotropy, for the crystal as relaxed in r²SCAN", "program": "dft"}, "caution": "The crystal's structure or ground state is in some doubt; see the notes after the results.", "structure": {"cell": {"a": 3.229, "c": 16.233}, "sites": [["Sc", "2g", 0, 0, 0.2007], ["Sc", "2g", 0, 0, 0.4001], ["Hf", "1a", 0, 0, 0], ["Cu", "1d", 0.5, 0.5, 0.5], ["Cu", "2h", 0.5, 0.5, 0.0966], ["Cu", "2h", 0.5, 0.5, 0.3008]], "relaxed_in": "r²SCAN", "starting_structure": "a calculated one from the Alexandria database"}, "ground_state": {"method": "r²SCAN", "program": "dft", "energy_above_hull_meV_per_atom": 18, "magnetic_order": "ferromagnetic", "kind_of_order_is_decided_in_this_method": false}, "notes_on_the_results": {"notes": ["The anisotropy is not settled, since the spins' response to spin–orbit coupling could not be solved.", "The remaining notes are on the crystal's structure and ground state.", "The magnetic order is undecided, since the lowest states are too close to rank with confidence. DFT often gives a metal weak moments that the real one lacks, so this one's may not be real."]}, "run_times": {"this_calculation": ["r²SCAN single point with force-theorem magnetic anisotropy, stopped by an error (10 atoms, 288 k-points, spin-polarised): 41 s on 16 vCPUs (AMD EPYC)."]}}